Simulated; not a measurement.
{"material": "amorphous B₀.₆Ti₀.₄O₁.₄₆N₀.₁₆ on InP", "family": "amorphous insulators on silicon, germanium and other cubic channels", "design": {"channel": "InP", "host": "B", "guest": "Ti", "share": 0.4, "nitrogen": 0.1}, "what": "one cell of amorphous B₀.₆Ti₀.₄O₁.₄₆N₀.₁₆", "formula": "Ti18B27N7O66", "method": "Quenched from the melt with the learned potential PET-MAD, which also gave the vibrations, and relaxed with its cell in r²SCAN (our DFT code). The gap with vibrations is from one snapshot, so its difference from the gap at rest is noisy. A gap is at Γ. It passes over one filled level for every 20 anions, and up to as many empty ones that are spread over fewer than ten atoms. The optical permittivity is from r²SCAN in VASP.", "check_against_measurements": {"summary": "This method failed its check, against internal photoemission from one group on 12 channels and photoemission from seven groups on silicon. Between channels, a change in the insulator's conduction edge over the channel's valence edge was 0.68 eV off (root mean square), where 0.5 was allowed and predicting no change gives 0.70. A change of insulator was 0.69 eV off for electrons, against 0.64, and 0.87 for holes, against 0.92. Without silica, both were about twice as far off as predicting no change. Against internal photoemission, the conduction edges of insulators other than silica lay 0.5 eV too low on silicon, on average, and 0.5 eV too high on germanium. Barriers for holes were 0.7 eV too high on average, and Al₂O₃'s and HfO₂'s on silicon 0.9 to 2.3 eV too high. Nine of the alloy channels weren't compared, SiGe among them. The channel's gap, which the barrier for electrons subtracts, is unchecked, as are the density, the permittivity and the bonds.", "properties": {}}, "caveats": ["By our own rule, a cell is partly crystallised if its cations' strongest Bragg peak is over half a perfect crystal's. Glassy ones have 0.15 to 0.4 of it, and some lie between.", "The hybrid's gaps of these glasses can miss those of real films by about 2 eV either way. Silica's is 9.9 eV against a measured 8.9 (Afanas'ev and Stesmans, 2000)."], "quench_ps": 14.7, "partly_crystallised": false, "density_g_cm3": 2.431, "optical_permittivity_zz": 3.26, "gap_ev": {"r2scan": 3.175, "hse06": 4.38, "dielectric_dependent_pbe0": 5.678, "dielectric_dependent_pbe0_with_vibrations": 5.395}, "cations": {"B": {"anions_around": 3.0, "median_bond_angstrom": 1.375}, "Ti": {"anions_around": 4.833, "median_bond_angstrom": 1.87}}, "largest_force_left_ev_angstrom": 0.043, "structure_from_learned_potential": {"lattice_angstrom": [[11.724, 0.0, 0.0], [0.0, 11.724, 0.0], [0.0, 0.0, 11.724]], "sites_fractional": [["O", 0.0671, 0.1393, 0.0454], ["B", 0.2186, 0.8803, 0.4251], ["Ti", 0.4582, 0.6056, 0.6137], ["B", 0.6421, 0.7375, 0.908], ["Ti", 0.1061, 0.3466, 0.5947], ["O", 0.0587, 0.6901, 0.6731], ["O", 0.2139, 0.7614, 0.1687], ["O", 0.5143, 0.0343, 0.8126], ["O", 0.2005, 0.4979, 0.8255], ["Ti", 0.2637, 0.4541, 0.1596], ["O", 0.6784, 0.625, 0.9034], ["B", 0.8566, 0.3024, 0.5557], ["O", 0.2302, 0.9888, 0.4648], ["N", 0.3598, 0.924, 0.1663], ["Ti", 0.1596, 0.5663, 0.9611], ["B", 0.2488, 0.9332, 0.7991], ["O", 0.6013, 0.5562, 0.6415], ["B", 0.2454, 0.1111, 0.6908], ["N", 0.3606, 0.1442, 0.7171], ["Ti", 0.9115, 0.6382, 0.3722], ["O", 0.0153, 0.6266, 0.4852], ["O", 0.8441, 0.2728, 0.4445], ["O", 0.9811, 0.7023, 0.2463], ["O", 0.1951, 0.0151, 0.7331], ["O", 0.1505, 0.5464, 0.1147], ["O", 0.5758, 0.577, 0.0668], ["Ti", 0.6217, 0.4131, 0.5853], ["O", 0.7824, 0.258, 0.0334], ["Ti", 0.3619, 0.2702, 0.6166], ["N", 0.7738, 0.3724, 0.6153], ["O", 0.4413, 0.1166, 0.3154], ["O", 0.8425, 0.503, 0.343], ["Ti", 0.4693, 0.4661, 0.3447], ["O", 0.9087, 0.383, 0.8467], ["O", 0.7969, 0.0113, 0.5496], ["O", 0.469, 0.9089, 0.4683], ["O", 0.4324, 0.5235, 0.4869], ["O", 0.854, 0.1075, 0.159], ["B", 0.2729, 0.4866, 0.7383], ["Ti", 0.1286, 0.1019, 0.483], ["O", 0.8562, 0.5944, 0.7366], ["O", 0.3576, 0.5631, 0.7206], ["Ti", 0.5067, 0.8945, 0.7407], ["B", 0.8766, 0.0322, 0.4692], ["B", 0.884, 0.0379, 0.2503], ["O", 0.9047, 0.8155, 0.8201], ["B", 0.8572, 0.9267, 0.8283], ["B", 0.9835, 0.4366, 0.9152], ["Ti", 0.4523, 0.048, 0.1766], ["O", 0.434, 0.3631, 0.0788], ["O", 0.2962, 0.8001, 0.4612], ["O", 0.124, 0.1929, 0.3545], ["O", 0.1469, 0.3611, 0.2451], ["B", 0.4203, 0.2186, 0.3632], ["O", 0.7481, 0.2801, 0.2309], ["O", 0.5047, 0.3293, 0.6442], ["B", 0.6622, 0.5502, 0.9916], ["B", 0.7388, 0.8152, 0.3609], ["O", 0.1917, 0.9093, 0.8987], ["O", 0.5787, 0.7839, 0.8215], ["O", 0.939, 0.2922, 0.1617], ["O", 0.9591, 0.9528, 0.2145], ["B", 0.5397, 0.3204, 0.8815], ["B", 0.8279, 0.24, 0.1446], ["O", 0.6535, 0.8781, 0.4082], ["B", 0.0396, 0.6026, 0.5966], ["B", 0.7362, 0.9627, 0.6375], ["N", 0.0355, 0.4859, 0.6378], ["O", 0.251, 0.2972, 0.0805], ["O", 0.6539, 0.3106, 0.8901], ["O", 0.5942, 0.9899, 0.152], ["Ti", 0.0656, 0.8228, 0.217], ["O", 0.3275, 0.5147, 0.0076], ["Ti", 0.6378, 0.844, 0.1447], ["O", 0.4728, 0.2284, 0.8624], ["B", 0.2919, 0.8377, 0.1677], ["B", 0.3999, 0.8262, 0.5081], ["N", 0.6194, 0.9275, 0.6135], ["O", 0.7548, 0.822, 0.2447], ["O", 0.6718, 0.8029, 0.9998], ["O", 0.0642, 0.8705, 0.0486], ["O", 0.3462, 0.524, 0.2657], ["B", 0.1327, 0.309, 0.3478], ["O", 0.7797, 0.9556, 0.7451], ["B", 0.4161, 0.4409, 0.9888], ["B", 0.3627, 0.2653, 0.0779], ["O", 0.807, 0.743, 0.4221], ["B", 0.1302, 0.8329, 0.9582], ["N", 0.8907, 0.9933, 0.9222], ["B", 0.5853, 0.9061, 0.4984], ["O", 0.9967, 0.5556, 0.9153], ["O", 0.0639, 0.3839, 0.9794], ["O", 0.4348, 0.3186, 0.3047], ["O", 0.9889, 0.0412, 0.4985], ["B", 0.5656, 0.6171, 0.1761], ["O", 0.9572, 0.2815, 0.6142], ["O", 0.6217, 0.3941, 0.4274], ["Ti", 0.9642, 0.0176, 0.0471], ["O", 0.2585, 0.3954, 0.6621], ["O", 0.1299, 0.854, 0.3546], ["O", 0.8421, 0.0457, 0.3573], ["O", 0.1282, 0.3736, 0.4457], ["Ti", 0.8906, 0.4458, 0.7046], ["O", 0.5428, 0.7296, 0.1939], ["O", 0.4427, 0.7623, 0.599], ["B", 0.4523, 0.1316, 0.8004], ["O", 0.4835, 0.4266, 0.8957], ["O", 0.1313, 0.7189, 0.925], ["B", 0.7246, 0.3414, 0.9806], ["O", 0.3496, 0.8858, 0.7699], ["O", 0.4037, 0.1597, 0.0787], ["O", 0.5783, 0.5436, 0.2655], ["Ti", 0.7625, 0.3683, 0.3499], ["O", 0.3794, 0.225, 0.4721], ["Ti", 0.0768, 0.2788, 0.1], ["Ti", 0.9671, 0.6805, 0.7992], ["O", 0.7284, 0.4559, 0.0101], ["N", 0.1854, 0.1882, 0.6112]]}, "structure_after_r2scan": {"lattice_angstrom": [[11.413, 0.348, -0.138], [0.348, 11.53, 0.248], [-0.138, 0.248, 11.994]], "sites_fractional": [["O", 0.0844, 0.1316, 0.0501], ["B", 0.2308, 0.8883, 0.4159], ["Ti", 0.4354, 0.6123, 0.607], ["B", 0.6956, 0.7688, 0.9267], ["Ti", 0.0724, 0.3144, 0.6064], ["O", 0.0033, 0.6656, 0.687], ["O", 0.2467, 0.7696, 0.1688], ["O", 0.5452, 0.0568, 0.8029], ["O", 0.2063, 0.492, 0.8217], ["Ti", 0.2329, 0.4853, 0.1824], ["O", 0.7511, 0.6548, 0.9261], ["B", 0.8276, 0.2799, 0.5698], ["O", 0.2352, 0.0056, 0.4243], ["N", 0.3882, 0.913, 0.2471], ["Ti", 0.1591, 0.5615, 0.9541], ["B", 0.2778, 0.9263, 0.8156], ["O", 0.5535, 0.5257, 0.6702], ["B", 0.2506, 0.0908, 0.683], ["N", 0.3681, 0.1294, 0.6945], ["Ti", 0.9241, 0.623, 0.3777], ["O", 0.0225, 0.6114, 0.4979], ["O", 0.8257, 0.2532, 0.4605], ["O", 0.9966, 0.6937, 0.2602], ["O", 0.2096, 0.999, 0.7416], ["O", 0.1299, 0.579, 0.106], ["O", 0.5922, 0.5979, 0.0286], ["Ti", 0.5941, 0.4159, 0.5652], ["O", 0.7586, 0.2527, 0.0387], ["Ti", 0.336, 0.2611, 0.597], ["N", 0.7402, 0.3533, 0.621], ["O", 0.4694, 0.1396, 0.3455], ["O", 0.8617, 0.4862, 0.3468], ["Ti", 0.4738, 0.4876, 0.3289], ["O", 0.9198, 0.3616, 0.8584], ["O", 0.832, 0.0003, 0.5384], ["O", 0.4736, 0.9301, 0.4934], ["O", 0.4627, 0.5511, 0.4716], ["O", 0.8597, 0.1023, 0.1512], ["B", 0.2455, 0.4794, 0.7192], ["Ti", 0.1447, 0.1335, 0.446], ["O", 0.807, 0.5636, 0.7369], ["O", 0.3008, 0.5644, 0.6623], ["Ti", 0.5419, 0.9114, 0.7472], ["B", 0.8936, 0.0356, 0.4499], ["B", 0.8892, 0.0264, 0.2402], ["O", 0.8805, 0.8138, 0.8299], ["B", 0.868, 0.9356, 0.8243], ["B", 0.9906, 0.425, 0.9195], ["Ti", 0.4552, 0.0506, 0.2232], ["O", 0.4284, 0.321, 0.052], ["O", 0.3041, 0.8155, 0.4849], ["O", 0.1125, 0.2238, 0.2948], ["O", 0.1269, 0.4319, 0.2896], ["B", 0.4045, 0.2361, 0.37], ["O", 0.7546, 0.2725, 0.2355], ["O", 0.4819, 0.3132, 0.5775], ["B", 0.6954, 0.5652, 0.9805], ["B", 0.7368, 0.8047, 0.3716], ["O", 0.2266, 0.8998, 0.9155], ["O", 0.6302, 0.8092, 0.8359], ["O", 0.9326, 0.2938, 0.1441], ["O", 0.9671, 0.938, 0.2065], ["B", 0.5276, 0.335, 0.8647], ["B", 0.8225, 0.236, 0.1415], ["O", 0.6519, 0.8743, 0.4177], ["B", 0.0102, 0.5818, 0.6089], ["B", 0.7651, 0.9729, 0.6287], ["N", 0.9979, 0.4611, 0.641], ["O", 0.2453, 0.3201, 0.1402], ["O", 0.644, 0.3201, 0.8845], ["O", 0.5917, 0.0025, 0.1599], ["Ti", 0.0835, 0.8086, 0.2155], ["O", 0.3146, 0.5013, 0.0247], ["Ti", 0.6359, 0.8516, 0.1513], ["O", 0.4658, 0.2568, 0.8083], ["B", 0.3233, 0.8366, 0.2035], ["B", 0.41, 0.8423, 0.5298], ["N", 0.6461, 0.9381, 0.6148], ["O", 0.7483, 0.8144, 0.2578], ["O", 0.7059, 0.8302, 0.0193], ["O", 0.0796, 0.861, 0.0476], ["O", 0.3411, 0.5563, 0.2626], ["B", 0.1061, 0.3308, 0.3417], ["O", 0.8114, 0.9882, 0.7326], ["B", 0.3996, 0.4231, 0.9896], ["B", 0.3465, 0.2608, 0.1078], ["O", 0.8058, 0.7208, 0.4292], ["B", 0.1521, 0.8254, 0.9621], ["N", 0.9122, 0.9979, 0.9141], ["B", 0.5962, 0.9148, 0.5091], ["O", 0.9891, 0.5484, 0.9053], ["O", 0.0792, 0.3842, 0.9913], ["O", 0.4235, 0.3415, 0.3195], ["O", 0.0065, 0.0696, 0.4594], ["B", 0.5663, 0.6189, 0.1378], ["O", 0.9277, 0.2531, 0.6384], ["O", 0.6292, 0.4133, 0.4107], ["Ti", 0.9778, 0.0118, 0.042], ["O", 0.2298, 0.376, 0.6618], ["O", 0.1479, 0.8446, 0.3489], ["O", 0.8459, 0.0314, 0.3437], ["O", 0.0793, 0.3212, 0.455], ["Ti", 0.861, 0.4155, 0.7184], ["O", 0.5379, 0.731, 0.1632], ["O", 0.4609, 0.7703, 0.6157], ["B", 0.4648, 0.1446, 0.7731], ["O", 0.4616, 0.4346, 0.8951], ["O", 0.1501, 0.7157, 0.9216], ["B", 0.7167, 0.343, 0.9746], ["O", 0.3889, 0.8904, 0.7918], ["O", 0.3624, 0.1453, 0.1275], ["O", 0.5727, 0.531, 0.2172], ["Ti", 0.7697, 0.3601, 0.3507], ["O", 0.3122, 0.2301, 0.4439], ["Ti", 0.081, 0.2639, 0.1144], ["Ti", 0.9038, 0.661, 0.8033], ["O", 0.7455, 0.4566, 0.9886], ["N", 0.1768, 0.1669, 0.6054]]}, "run_times": ["r²SCAN and HSE06 on the channel's crystal in our DFT code (8 atoms): 28 s on 16 vCPUs (AMD EPYC).", "melt, quench and vibrations of the glass with PET-MAD, 6 runs (118 atoms): 1,337 to 2,561 s each on 4 vCPUs (AMD EPYC, Intel Xeon).", "r²SCAN relaxation of the glass in our DFT code, 6 runs (118 atoms): 423 to 1,026 s each on 16 vCPUs (AMD EPYC, Intel Xeon).", "levels of the glass in our DFT code, once with HSE06 and twice with dielectric-dependent PBE0, 6 runs (118 atoms): 294 to 524 s each on 16 vCPUs (AMD EPYC, Intel Xeon).", "melt and quench of the insulator on the channel with PET-MAD, 10 runs (270 atoms): 681 to 2,494 s each on 16 vCPUs (AMD EPYC, Intel Xeon).", "r²SCAN relaxation of the stack in our DFT code, 10 runs (270 atoms): 243 to 855 s each on 16 vCPUs (AMD EPYC, Intel Xeon)."]}